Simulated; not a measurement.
{"formula": "Se2F", "space_group": "P1", "property": "band gap under pressure", "method": {"name": "r²SCAN+rVV10, from cells of slightly less and more volume with the shape and atoms relaxed, at 0 K", "program": "dft", "known_error": "In our tests of r²SCAN on nine mostly stiff crystals without moments, the gap's dE/d ln V was on average 1.0 eV from the measured one and its dE/dP 7 meV per GPa, though a soft crystal's error per GPa can be many times that."}, "notes": ["Its molecules, chains or layers are only weakly bound to one another, so the modulus, and any slope per GPa, is rough.", "The remaining notes are on the crystal's structure and ground state.", "The gap in r²SCAN+rVV10 is typically 20 to 30% too narrow, by our tests."], "caution": "Some of these results are doubtful; see the notes after them.", "structure": {"cell": {"a": 4.724, "b": 5.588, "c": 6.202, "alpha": 113.95, "beta": 93.83, "gamma": 113.12}, "sites": [["Se", "1a", 0, 0, 0], ["Se", "1a", 0.1832, 0.7511, 0.6529], ["Se", "1a", 0.4754, 0.425, 0.17], ["Se", "1a", 0.7192, 0.2898, 0.4247], ["F", "1a", 0.2853, 0.5592, 0.8175], ["F", "1a", 1.0333, 0.8986, 0.4697]], "relaxed_in": "r²SCAN+rVV10", "starting_structure": "a calculated one from the Alexandria database"}, "values": {"gap_slope_with_pressure_meV_per_GPa": -58.3, "gap_slope_with_log_volume_eV": 0.98, "least_direct_gap_slope_with_log_volume_eV": 0.81, "hydrostatic_bulk_modulus_GPa": 16.7}, "ground_state": {"method": "r²SCAN+rVV10", "program": "dft", "energy_above_hull_meV_per_atom": 96, "band_gap_eV": 1.25, "magnetic_order": "none"}, "notes_on_the_results": {"notes": ["With 2% less and more volume (steps of 0.02 in ln V), and the shape and atoms relaxed, the pressure changes by +0.36 and −0.30 GPa, which is a bulk modulus of 16.7 GPa. Each 1% of volume changes a by 0.42%, b by 0.38% and c by 0.26%, and the angles too.", "The r²SCAN+rVV10 gap changes by −19 meV when squeezed and by +20 meV when stretched, so dE/d ln V is 0.98 eV and dE/dP is −58.3 meV per GPa.", "The least direct gap changes by −16 meV when squeezed and by +17 meV when stretched, so its dE/d ln V is 0.81 eV and its dE/dP is −48.6 meV per GPa.", "A slope of under 1 eV in the volume is within the method's error, so even its sign is unsure.", "The remaining notes are on the crystal's structure and ground state.", "The crystal's relaxation moved far from the starting structure."]}, "run_times": {"this_property": ["r²SCAN+rVV10 relaxation in a fixed cell, 11 runs (6 atoms, 294 k-points): from 11 s (1 step) to 42 s (7 steps) on 16 vCPUs (AMD EPYC), summing to 4.8 min.", "r²SCAN+rVV10 single point with band energies, 3 runs (6 atoms, 80 k-points, bands at 127 k-points): 19 to 21 s each on 4 vCPUs (AMD EPYC), summing to 60 s.", "Together these used 80 vCPU-minutes."]}}